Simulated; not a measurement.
{"material": "amorphous Al₆₁Zr₂₂Hf₁₁Si₆ oxide", "family": "amorphous high-κ oxides", "design": {"base": "Al", "second": "Hf", "second_percent": 11, "third": "Si", "third_percent": 6, "fourth": "Zr", "fourth_percent": 22, "nitrogen": 0}, "nominal_atomic_percent": {"Al": 22.63, "Hf": 4.08, "O": 62.89, "Si": 2.23, "Zr": 8.16}, "method": "One cell of this glass, which learned potentials quenched from the melt and DFT then relaxed. One cell's values scatter about the glass's. Springs kept the hot anions from pairing. So fast a quench leaves more disorder than a real glass has, and the composition may really crystallise or unmix. VASP then calculated the cells in r²SCAN+rVV10 at one k-point, without spin. A cell counts as relaxed if no force is over 0.15 eV/Å. A learned potential proposes how the ions follow a strain or a field, and directions in which it slides are pinned. That can leave one cell's modulus a fifth too high. The moduli are Voigt's averages, an upper bound. Neighbours are counted within 1.32 times the cation's usual distance to its three nearest anions, and their means are over the cations. The mean bond length averages each kind of bond's median. The formation energy is from the elements' crystals and molecules, whose runs had their own cutoff and k-meshes, with no correction. The electrons' responses are plain r²SCAN's. The spectrum is of independent electrons on a finer mesh, with the empty bands raised by HSE06's shift. Tauc's line is fitted where α is 30,000 to 200,000 per cm, and no gap is given where it ends well below the cells' lowest transitions. The index is at 633 nm, from ε∞ in a finite field, with that spectrum's dispersion.", "check_against_measurements": {"summary": "Against measurements on dense films and bulk glasses of oxides and oxynitrides, this method's mean error, and its root-mean-square error in a change, were: density 1% low and 5% (45 cases); Young's modulus 18% low and 21% (29 cases); index 1% high and 3% (34 cases); dielectric constant κ 3% low and 37% (76 cases); Tauc gap 13% low and 23% (31 cases, and 1 with no value). Over amorphous materials of all sorts, they were 1% high and 2% for 50 bond lengths, and 1% high and 13% for 53 coordination numbers. No formation energy or thermal conductivity was compared.", "properties": {"density": {"bar": "met", "least_change_taken_as_resolved": "12%"}, "Young's modulus": {"bar": "missed, with an error in a change of 21% (23% among films), against a bar of 11% and 64% for predicting no change", "least_change_taken_as_resolved": "26%"}, "refractive index": {"bar": "missed, with an error in a change of 4.1% among films, against a bar of 3.5% and 19% for predicting no change", "least_change_taken_as_resolved": "7%"}, "dielectric constant κ": {"bar": "missed, with an error in a change of 37% (45% among films), against a bar of 15% and 90% for predicting no change", "least_change_taken_as_resolved": "57%"}, "Tauc gap": {"bar": "missed, with an error in a change of 23%, against a bar of 9% and 39% for predicting no change", "least_change_taken_as_resolved": "26%"}, "mean bond length": {"bar": "missed, with an error in a change of 2.7% among films, against a bar of 2% and 22% for predicting no change", "least_change_taken_as_resolved": "4%"}, "mean coordination number": {"bar": "missed, with an error in a change of 13% (15% among films), against a bar of 10% and 69% for predicting no change", "least_change_taken_as_resolved": "17%"}}}, "atoms_in_the_cell": {"Al": 22, "Hf": 4, "O": 61, "Si": 2, "Zr": 8}, "density_g_per_cm3": 4.788, "youngs_modulus_gpa": 145.627, "mean_coordination": 5.25, "mean_bond_length_angstrom": 1.94, "formation_energy_ev_per_atom": -3.373, "static_dielectric_constant": 12.913, "refractive_index": 1.886, "tauc_gap_ev": 5.572, "bulk_modulus_gpa": 136.051, "shear_modulus_gpa": 55.095, "electronic_dielectric_constant": 3.479, "hse06_gap_between_levels_at_gamma_ev": 5.23, "failures": [], "structure_from_the_learned_potential": {"cubic_cell_side_angstrom": 10.221, "positions_angstrom": {"Al": [[8.706, 8.99, 6.487], [1.156, 4.246, 7.241], [7.743, 6.448, 8.503], [3.261, 0.286, 1.8], [1.256, 9.133, 0.436], [7.751, 3.898, 3.144], [3.974, 10.178, 9.079], [7.291, 6.45, 5.192], [6.008, 0.179, 5.935], [2.24, 2.211, 4.9], [3.739, 8.336, 6.75], [0.161, 3.78, 4.203], [6.565, 9.13, 8.639], [6.767, 0.964, 0.812], [4.375, 5.351, 8.653], [4.269, 5.574, 6.056], [0.563, 6.459, 2.41], [4.236, 2.714, 0.535], [7.709, 6.721, 2.352], [9.147, 4.408, 0.738], [6.566, 4.904, 0.122], [1.385, 3.122, 9.805]], "Hf": [[1.451, 6.412, 9.359], [7.812, 9.568, 3.675], [4.708, 7.409, 0.802], [1.109, 10.143, 7.595]], "O": [[5.099, 3.984, 9.75], [7.892, 5.552, 6.74], [3.159, 9.714, 7.624], [6.423, 6.445, 1.134], [8.128, 4.929, 9.451], [6.588, 7.916, 3.276], [5.126, 1.72, 5.943], [1.319, 3.543, 5.68], [0.535, 4.797, 10.126], [6.07, 0.316, 7.762], [3.713, 6.68, 7.387], [0.937, 7.839, 3.542], [7.744, 0.007, 5.623], [2.813, 8.326, 5.205], [0.323, 8.776, 6.154], [1.697, 5.088, 2.299], [8.365, 7.853, 5.083], [4.285, 1.677, 9.16], [9.719, 0.122, 3.751], [4.574, 3.543, 2.13], [6.706, 2.806, 3.924], [4.182, 8.951, 2.047], [3.218, 0.678, 3.621], [2.334, 4.211, 8.556], [7.922, 0.87, 2.132], [9.725, 3.671, 7.627], [7.273, 9.564, 0.022], [5.012, 8.768, 9.423], [1.176, 7.421, 0.94], [2.495, 2.481, 0.778], [9.23, 0.117, 7.771], [7.149, 1.907, 9.616], [0.199, 5.58, 4.234], [7.54, 8.089, 7.608], [5.045, 1.201, 1.397], [1.064, 2.271, 3.57], [4.758, 4.311, 7.17], [5.844, 0.02, 3.981], [2.869, 5.694, 5.016], [1.197, 8.477, 8.888], [2.811, 9.966, 0.125], [9.833, 9.914, 0.358], [5.982, 6.188, 8.952], [8.771, 7.486, 9.672], [9.781, 2.591, 0.271], [8.549, 8.343, 1.99], [1.684, 0.798, 5.814], [5.197, 8.834, 5.963], [4.212, 6.605, 2.67], [0.845, 6.022, 7.306], [1.443, 10.163, 2.057], [7.544, 5.552, 3.707], [8.858, 3.648, 5.126], [9.215, 5.915, 1.761], [7.393, 3.971, 1.387], [5.514, 6.408, 5.203], [3.616, 3.237, 4.493], [9.41, 3.412, 2.671], [3.423, 6.264, 9.973], [7.507, 2.867, 7.275], [0.968, 1.714, 8.589]], "Si": [[8.463, 4.003, 6.613], [8.68, 8.75, 0.423]], "Zr": [[8.964, 1.921, 8.654], [5.034, 2.015, 3.66], [5.554, 2.459, 7.795], [1.395, 9.73, 4.155], [3.37, 4.833, 3.111], [1.159, 6.84, 5.388], [4.766, 8.239, 3.95], [10.006, 1.434, 2.124]]}}, "structure_relaxed_by_dft": {"cubic_cell_side_angstrom": 10.211, "positions_angstrom": {"Al": [[8.683, 9.004, 6.466], [1.176, 4.242, 7.194], [7.788, 6.414, 8.469], [3.244, 0.328, 1.798], [1.281, 9.078, 0.455], [7.789, 3.891, 3.18], [3.982, 10.17, 9.082], [7.288, 6.451, 5.188], [5.994, 0.182, 5.932], [2.239, 2.207, 4.88], [3.746, 8.336, 6.772], [0.264, 3.89, 4.063], [6.557, 9.086, 8.62], [6.762, 0.978, 0.785], [4.425, 5.368, 8.649], [4.263, 5.564, 6.053], [0.529, 6.461, 2.463], [4.238, 2.719, 0.533], [7.674, 6.717, 2.34], [9.151, 4.378, 0.784], [6.588, 4.896, 0.112], [1.383, 3.095, 9.798]], "Hf": [[1.465, 6.362, 9.356], [7.772, 9.566, 3.655], [4.676, 7.424, 0.845], [1.103, 10.123, 7.607]], "O": [[5.103, 3.992, 9.752], [7.921, 5.526, 6.684], [3.155, 9.714, 7.632], [6.387, 6.432, 1.119], [8.166, 4.9, 9.444], [6.533, 7.926, 3.213], [5.107, 1.718, 5.94], [1.342, 3.591, 5.607], [0.578, 4.76, 10.203], [6.053, 0.298, 7.761], [3.723, 6.673, 7.394], [0.989, 7.843, 3.543], [7.73, 0.039, 5.608], [2.808, 8.351, 5.237], [0.3, 8.771, 6.164], [1.526, 4.927, 2.58], [8.306, 7.888, 5.042], [4.281, 1.682, 9.157], [9.689, 0.094, 3.728], [4.541, 3.541, 2.134], [6.726, 2.778, 3.914], [4.135, 8.969, 2.081], [3.193, 0.745, 3.63], [2.308, 4.194, 8.545], [7.903, 0.871, 2.109], [9.739, 3.648, 7.536], [7.282, 9.562, 10.207], [5.008, 8.743, 9.427], [1.224, 7.354, 0.98], [2.498, 2.447, 0.786], [9.213, 0.121, 7.762], [7.122, 1.931, 9.571], [0.062, 5.691, 4.33], [7.552, 8.065, 7.584], [5.044, 1.203, 1.388], [1.039, 2.231, 3.561], [4.755, 4.307, 7.17], [5.802, 0.017, 3.994], [2.862, 5.719, 5.023], [1.229, 8.427, 8.898], [2.816, 9.941, 0.132], [9.856, 9.872, 0.361], [6.038, 6.158, 8.903], [8.789, 7.464, 9.646], [9.757, 2.557, 0.246], [8.528, 8.333, 1.979], [1.672, 0.812, 5.832], [5.204, 8.812, 5.973], [4.14, 6.602, 2.673], [0.847, 6.013, 7.322], [1.446, 10.151, 2.058], [7.498, 5.554, 3.696], [8.894, 3.636, 5.004], [9.193, 5.926, 1.769], [7.38, 3.974, 1.407], [5.505, 6.399, 5.192], [3.632, 3.263, 4.517], [9.437, 3.447, 2.581], [3.449, 6.241, 9.97], [7.511, 2.859, 7.192], [0.965, 1.704, 8.58]], "Si": [[8.486, 3.971, 6.503], [8.679, 8.732, 0.408]], "Zr": [[8.948, 1.942, 8.614], [5.035, 2.018, 3.673], [5.562, 2.458, 7.79], [1.38, 9.749, 4.156], [3.354, 4.819, 3.14], [1.149, 6.874, 5.423], [4.73, 8.236, 3.967], [9.989, 1.414, 2.115]]}}, "run_times": ["melt and quench on the learned potential PET-MAD-S 1.6 (with VASP's single points, to correct its pressure), 6 runs (97 to 100 atoms): 5,903 to 8,176 s each on 4 vCPUs (AMD EPYC).", "r²SCAN+rVV10 relaxation in VASP, 6 runs (97 to 100 atoms): 294 to 685 s each on 16 vCPUs (AMD EPYC, Intel Xeon).", "r²SCAN response to a field in VASP, 4 runs (97 to 100 atoms): 847 to 1,303 s each on 16 vCPUs (AMD EPYC, Intel Xeon).", "r²SCAN+rVV10 force constants in VASP, 4 runs (97 to 100 atoms): 555 to 756 s each on 16 vCPUs (AMD EPYC, Intel Xeon).", "r²SCAN+rVV10 elastic constants in VASP, 6 runs (97 to 100 atoms): 596 to 1,908 s each on 16 vCPUs (AMD EPYC, Intel Xeon).", "HSE06 levels in VASP, 4 runs (97 to 100 atoms): 166 to 215 s each on 16 vCPUs (AMD EPYC, Intel Xeon).", "r²SCAN optical spectrum in VASP, 4 runs (97 to 100 atoms): 426 to 908 s each on 16 vCPUs (AMD EPYC, Intel Xeon)."]}